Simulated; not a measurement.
{"formula": "Sc3Np(BO3)4", "space_group": "R3", "property": "magnetic ground state among collinear orders", "method": {"name": "r²SCAN+U (U = 1 eV on Np)", "program": "dft", "known_error": "Our tests don't give its error for the magnetic order of a compound of Np or Pu, and it can choose the wrong order, or give one to a crystal that really has none."}, "notes": ["The moments are spins alone, and a site's is that within a sphere whose radius is about 0.4 of its atom's shortest bond.", "The values with spin–orbit coupling rest on a further run, with no atom moved and the spins started along c. All the others leave it out. A small change in an actinide's spin doesn't show that the coupling matters little.", "The moments on neptunium are the spins alone, without the orbital moment, which opposes the spin and is usually as large or larger. The real moments on neptunium, and their order, may be quite different, or they may vanish.", "With spin–orbit coupling a gap in r²SCAN+U is usually too narrow, so it needn't be nearer the real one than the gap without."], "caution": "Some of these results are doubtful; see the notes after them.", "values": {"magnetic_order": "ferromagnetic", "kind_of_order_is_decided_in_this_method": false, "net_moment_μB_per_formula_unit": 4.0, "magnetisation_T": 0.21, "site_moments_μB": {"Np": 3.54}, "with_spin_orbit": {"sizes_of_spin_moments_μB": {"Np": 3.41}, "net_spin_moment_μB_per_formula_unit": 3.88}, "without_it_on_the_same_k_points": {"sizes_of_spin_moments_μB": {"Np": 3.54}, "net_spin_moment_μB_per_formula_unit": 4.0}, "list_of_orders": [{"order": "spins opposed in all of the Np–Np pairs at 6.25 Å", "energy_meV_per_magnetic_atom": -2.0}, {"order": "spins opposed in 1/3 of the Np–Np pairs at 6.25 Å", "energy_meV_per_magnetic_atom": -0.2}, {"order": "parallel spins", "energy_meV_per_magnetic_atom": 0}, {"order": "spins opposed in 2/3 of the Np–Np pairs at 6.25 Å", "energy_meV_per_magnetic_atom": 0.5}]}, "structure": {"cell": {"a": 9.814, "c": 7.932}, "sites": [["Sc", "9b", 0.008, 0.5518, 0], ["Np", "3a", 0, 0, 0.9769], ["B", "3a", 0, 0, 0.5033], ["B", "9b", 0.1191, 0.3374, 0.8334], ["O", "9b", 0.0112, 0.5958, 0.5076], ["O", "9b", 0.0162, 0.1993, 0.1794], ["O", "9b", 0.1319, 0.4423, 0.4839], ["O", "9b", 0.1437, 0.1369, 0.5039]], "relaxed_in": "r²SCAN+U (U = 1 eV on Np)", "starting_structure": "a calculated one from the Alexandria database"}, "ground_state": {"method": "r²SCAN+U", "program": "dft", "energy_above_hull_meV_per_atom": 0}, "notes_on_the_results": {"notes": ["By their coarse meshes of k-points, the list's energies can be several meV off.", "The crystal's relaxation began in space group R32 with 20 atoms in the primitive cell, and didn't keep that symmetry.", "The magnetic order is undecided, since the lowest states are too close to rank with confidence. One of them has opposed spins and no net moment, and the values are for another.", "This is the lowest state found from four collinear starts. The list's distances and energies, per Np, are from rougher runs with fewer k-points, on the structure relaxed from parallel spins. With the full k-points, and relaxed only where that promised a gain, the best other state lies 0.2 meV per Np higher. The gap depends on the order: in r²SCAN+U and on the same k-points, another state, with opposed spins and no net moment, has a gap that is 0.12 eV wider.", "The electrons with a U may settle in several states, and this is the lowest that a search found in this cell. The orbitals with a U have less symmetry than the starting structure, and the atoms were free to follow. An order of f orbitals can distort a crystal far more here than it really does. A run that starts from free atoms' orbitals, with high parallel spins, ends instead in another insulating state. That lies 9 meV per atom above the lowest state that a search of the orbitals finds, with both on a starting guess that a learned potential had relaxed and DFT hadn't."]}}